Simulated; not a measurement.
{"formula": "MoO3", "space_group": "Pc", "property": "one free layer's structure and bands, and the energy to peel it off the crystal", "method": {"name": "r²SCAN+rVV10", "program": "dft", "known_error": "In our tests its exfoliation energies lay within the wide scatter of measurements for three crystals and 35% under the one measurement for a fourth, and of gapless layers only graphene has been compared, whose work function it put 0.3 eV too low."}, "notes": ["The layer is polar, so its work functions are for its lower face and then its upper one, by the heights in its structure.", "The layer's values leave out spin–orbit coupling.", "The shortest contact between the crystal's layers is O–O.", "The layer was relaxed with about 14 Å of vacuum between its images, keeping its symmetry, and wasn't tested for distortions or unstable vibrations. Its cell is converged to about 0.3% by its stress, with any steps made between relaxations in fixed cells.", "The space group and the ground state are the bulk crystal's, as are the sizes of the errors in the later notes, though their warnings about the method hold for the layer too.", "The remaining notes are on the crystal's structure and ground state.", "The gap in r²SCAN+rVV10 is typically 20 to 30% too narrow, by our tests."], "caution": "Some of these results are doubtful; see the notes after them.", "values": {"exfoliation_energy_meV_per_Å2": 31.1, "exfoliation_energy_meV_per_atom": 51, "exfoliation_energy_without_relaxing_the_layer_meV_per_Å2": 61.2, "exfoliation_energy_from_a_better_stacking_meV_per_Å2": 49.4, "layer_band_gap_eV": 0.0, "layer_work_function_eV": [5.77, 8.82], "layer_step_in_vacuum_level_eV": 3.04, "layer_magnetic_order": "none", "layer_thickness_between_outermost_nuclei_Å": 6.55, "layer_strain_when_freed_percent": {"least": -4.0, "greatest": 4.8}, "layer_spacing_in_the_crystal_Å": 7.78, "shortest_contact_between_layers_Å": 2.78}, "structure": {"free_layer": {"layer_group_in_its_standard_setting": "pb11", "cell": {"a": 5.123, "b": 5.112, "gamma": 90.0}, "columns": ["element", "x", "y", "height_Å"], "atoms": [["Mo", 0.2493, 0.4739, -2.785], ["Mo", 0.7507, 0.9739, -2.785], ["Mo", 0.2448, 0.4892, 1.611], ["Mo", 0.7552, 0.9892, 1.611], ["O", 0.0457, 0.1767, -3.273], ["O", 0.9543, 0.6767, -3.273], ["O", 0.4551, 0.7673, -3.264], ["O", 0.5449, 0.2673, -3.264], ["O", 0.2481, 0.4741, -1.118], ["O", 0.7519, 0.974, -1.118], ["O", 0.0557, 0.1691, 1.147], ["O", 0.9443, 0.6691, 1.147], ["O", 0.4558, 0.766, 1.151], ["O", 0.5442, 0.266, 1.151], ["O", 0.246, 0.4881, 3.273], ["O", 0.754, 0.9881, 3.273]], "relaxed_in": "r²SCAN+rVV10"}, "bulk_crystal": {"cell": {"a": 8.181, "b": 4.887, "c": 5.328, "beta": 108.12}, "sites": [["Mo", "2a", 0, 0.2286, 0], ["Mo", "2a", 0.5009, 0.2693, 0.7111], ["O", "2a", 0.1972, 0.0832, 0.0931], ["O", "2a", 0.3978, 0.507, 0.939], ["O", "2a", 0.5168, 0.0232, 1.016], ["O", "2a", 0.7051, 0.3889, 0.8134], ["O", "2a", 0.8939, 0.0226, 0.1845], ["O", "2a", 1.023, 0.4658, 0.7001]], "relaxed_in": "r²SCAN+rVV10", "starting_structure": "a calculated one from the Materials Project"}}, "ground_state": {"method": "r²SCAN+rVV10", "program": "dft", "energy_above_hull_meV_per_atom": 81, "magnetic_order": "none"}, "notes_on_the_results": {"notes": ["The layer changes its shape when it's freed, with atoms moving by up to 1.0 Å.", "By an estimate from runs of rigid layers, the crystal would gain 18.4 meV/Å² by sliding its layers to another stacking.", "The layer's bands touch or nearly do, so in this method any gap is under 0.05 eV.", "The remaining notes are on the crystal's structure and ground state.", "The crystal's relaxation moved far from the starting structure.", "Started from a learned potential's guess instead, DFT relaxes the crystal into another form, with space group Pc and 12.95 Å³ per atom, which is 64 meV per atom lower.", "The crystal lies 81 meV per atom above another structure of this formula, in space group P2_1/c.", "Another structure of this formula, a measured one (COD 9014987) in space group Pnma, lies 57 meV per atom below the crystal."]}, "run_times": {"this_property": ["r²SCAN+rVV10 single point, 10 runs (16 atoms): from 20 s to 38 s (both of those: 100 k-points) on 4 vCPUs (AMD EPYC), summing to 4.3 min.", "r²SCAN+rVV10 single point, 4 runs (16 atoms): from 15 s (25 k-points, spin-polarised, cell with vacuum) to 23 s (121 k-points, cell with vacuum) on 16 vCPUs (AMD EPYC), summing to 70 s.", "r²SCAN+rVV10 relaxation in a fixed cell, 7 runs (16 atoms, 25 k-points, cell with vacuum): from 11 s (5 steps) to 26 s (7 steps) on 16 vCPUs (AMD EPYC), summing to 2.1 min.", "r²SCAN+rVV10 single point with band energies, 3 runs (16 atoms, 121 k-points, cell with vacuum): from 26 s (bands at 33 k-points) to 50 s (bands at 136 k-points) on 16 vCPUs (AMD EPYC), summing to 1.8 min.", "Together these used 98 vCPU-minutes."]}}